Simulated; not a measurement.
{"formula": "Pd6Ag2S", "space_group": "Fm-3m", "property": "plasma frequency and Fermi velocity", "method": {"name": "r²SCAN", "program": "The DFT code and BoltzTraP2 26.3.1", "known_error": "In our tests on 28 metals, its plasma frequencies missed the measured ones by 13% in the median and were mostly too high, most of all in the magnets Fe and FeSn, at 1.7 and 2.6 times the measured."}, "notes": ["BoltzTraP2 interpolated the bands from 328 irreducible k-points. The sums over the Fermi surface are at 300 K, without spin–orbit coupling. The plasma frequency is Drude's, unscreened. All electrons are taken to have one mean free path λ, which isn't calculated. Correlations that make electrons heavier are left out."], "values": {"plasma_frequency_eV": 2.28, "rms_fermi_velocity_1e5_m_per_s": 3.21, "resistivity_times_mean_free_path_1e-16_ohm_m2": 36.4}, "structure": {"cell": {"a": 8.327}, "sites": [["Pd", "24e", 0.2658, 0, 0], ["Ag", "8c", 0.25, 0.25, 0.25], ["S", "4a", 0, 0, 0]], "relaxed_in": "r²SCAN", "starting_structure": "a calculated one from the Alexandria database"}, "ground_state": {"method": "r²SCAN", "program": "dft", "energy_above_hull_meV_per_atom": 0, "magnetic_order": "none"}, "notes_on_the_results": {"notes": ["On their own k-mesh, these sums have 0.31 states per eV and atom at the Fermi level."]}, "run_times": {"this_property": ["r²SCAN single point with band energies, 3 runs (9 atoms, 7×7×7 k-mesh): from 12 s (bands at 29 k-points) to 19 s (bands at 145 k-points) on 4 vCPUs (AMD EPYC), summing to 44 s.", "r²SCAN single point with band energies, 4 runs (9 atoms, 7×7×7 k-mesh): from 8 s (bands at 328 k-points) to 17 s (bands at 320 k-points) on 16 vCPUs (AMD EPYC), summing to 48 s.", "BoltzTraP2, band interpolation and Boltzmann transport, 4 runs (9 atoms, 4 bands): from 4 s (29 irreducible k-points) to 7 s (145 irreducible k-points) on 4 vCPUs, summing to 21 s.", "Together these used 17 vCPU-minutes."]}}